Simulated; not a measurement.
{"formula": "CaSnB12", "space_group": "Fm-3m", "property": "Bader charges", "method": {"name": "r²SCAN, with Bader's analysis of the density", "program": "our DFT code", "known_error": "In our tests on over 100 crystals, our DFT code's and VASP's mean charges of an element differed by 0.01 e in the median, and by about 0.3 e at most, in perchlorates, where our DFT code's match a calculation with all the electrons."}, "notes": ["A Bader charge is not an oxidation state: in a salt it's usually smaller, and in an alloy it also counts how the atoms share the space.", "Our own script averages the atoms' charges, and gives any maximum of the density on a bond between two like atoms of a non-metal or metalloid to those atoms.", "The values leave out spin–orbit coupling."], "caution": "The crystal's structure or ground state is in some doubt; see the notes after the results.", "structure": {"cell": {"a": 8.333}, "sites": [["Ca", "4a", 0, 0, 0], ["Sn", "4b", 0.5, 0.5, 0.5], ["B", "48g", 0.1011, 0.25, 0.25]], "relaxed_in": "r²SCAN", "starting_structure": "a calculated one from the Alexandria database"}, "values": {"mean_charges_e": {"Ca": 1.58, "Sn": 1.24, "B": -0.24}, "mean_basin_volumes_Å3": {"Ca": 13.3, "Sn": 19.5, "B": 9.3}}, "ground_state": {"method": "r²SCAN", "program": "our DFT code", "energy_above_hull_meV_per_atom": 104, "magnetic_order": "none"}, "notes_on_the_results": {"notes": ["The remaining notes are on the crystal's structure and ground state.", "In r²SCAN, a gap as narrow as this crystal's is often half the real one, or less."]}, "run_times": {"this_property": ["Our DFT code, r²SCAN single point with Bader charges (14 atoms, 7×7×7 k-mesh): 18 s on 4 vCPUs (Intel Xeon)."]}}